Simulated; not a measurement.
{"series": "Mn on Si's site in 4H-SiC, at each charge, as a scatterer of heat", "what_changes": "the charge", "about": "These values are gathered from the members' own records, and the series may have further members that aren't given here. A pair of members is compared in the methods that have both. The methods disagree on it if two put it in opposite orders, each by more than any stated margin, and it's otherwise too close to tell if one is within that margin. Signs are counted likewise. A percentage is null where the mean size is within the margin. Agreement between methods doesn't show that they're right.", "quantities": [{"quantity": "the thermal resistivity that 1e20 defects per cm³ add at 300 K, in m K/kW", "methods_and_checks": ["Each value is from VASP's force constants in that method, our T-matrix for one defect, and phono3py's Boltzmann equation, with our own sum over the three lowest branches. HSE06 and PBEsol take part of their force constants from r²SCAN, so the three aren't independent. Scattering by free carriers is left out, and for dopants that give them the measured added resistivity is typically four times r²SCAN's. For other impurities r²SCAN's is typically off by a factor of 1.6, either way. Both missed our pass mark of 1.5. Defects nearly always lower the conductivity, so the tally of signs says little here."], "members": [{"member": "a charge of +1", "note": "It's at 2a (0, 0, 0).", "r²SCAN": 2.02, "HSE06": 2.12, "PBEsol": 2.16}, {"member": "a charge of −1", "note": "It's rough in every method, for a reason that its own record gives. It's at 2a (0, 0, 0).", "r²SCAN": 3.95, "HSE06": 3.8, "PBEsol": 12.3}, {"member": "a charge of −2", "note": "It's at 2a (0, 0, 0).", "r²SCAN": 2.66, "HSE06": 2.63, "PBEsol": 2.87}], "agreement": {"all methods": {"on_each_member's_sign": {"agree": 3, "disagree": 0}, "on_each_pair's_order": {"agree": 3, "disagree": 0}}, "HSE06 against r²SCAN": {"on_each_member's_sign": {"agree": 3, "disagree": 0}, "on_each_pair's_order": {"agree": 3, "disagree": 0}, "mean_difference": -0.0267, "mean_absolute_difference_as_percent_of_the_mean_size": 3.2, "mean_absolute_difference_in_changes_between_members_as_percent_of_their_mean_size": 13.0}, "PBEsol against r²SCAN": {"on_each_member's_sign": {"agree": 3, "disagree": 0}, "on_each_pair's_order": {"agree": 3, "disagree": 0}, "mean_difference": 2.9, "mean_absolute_difference_as_percent_of_the_mean_size": 100.8, "mean_absolute_difference_in_changes_between_members_as_percent_of_their_mean_size": 425.4}}}, {"quantity": "the fall in the conductivity, as a mean over directions, at 300 K with 1e20 defects per cm³, in per cent", "methods_and_checks": ["Each value is from VASP's force constants in that method, our T-matrix for one defect, and phono3py's Boltzmann equation, with our own sum over the three lowest branches. HSE06 and PBEsol take part of their force constants from r²SCAN, so the three aren't independent. Scattering by free carriers is left out, and for dopants that give them the measured added resistivity is typically four times r²SCAN's. For other impurities r²SCAN's is typically off by a factor of 1.6, either way. Both missed our pass mark of 1.5. Defects nearly always lower the conductivity, so the tally of signs says little here."], "members": [{"member": "a charge of +1", "note": "It's at 2a (0, 0, 0).", "r²SCAN": 45.5, "HSE06": 49.0, "PBEsol": 47.2}, {"member": "a charge of −1", "note": "It's rough in every method, for a reason that its own record gives. It's at 2a (0, 0, 0).", "r²SCAN": 61.9, "HSE06": 63.3, "PBEsol": 83.6}, {"member": "a charge of −2", "note": "It's at 2a (0, 0, 0).", "r²SCAN": 52.3, "HSE06": 54.4, "PBEsol": 54.4}], "agreement": {"margin": 1.0, "all methods": {"on_each_member's_sign": {"agree": 3, "disagree": 0}, "on_each_pair's_order": {"agree": 3, "disagree": 0}}, "HSE06 against r²SCAN": {"on_each_member's_sign": {"agree": 3, "disagree": 0}, "on_each_pair's_order": {"agree": 3, "disagree": 0}, "mean_difference": 2.33, "mean_absolute_difference_as_percent_of_the_mean_size": 4.4, "mean_absolute_difference_in_changes_between_members_as_percent_of_their_mean_size": 12.8}, "PBEsol against r²SCAN": {"on_each_member's_sign": {"agree": 3, "disagree": 0}, "on_each_pair's_order": {"agree": 3, "disagree": 0}, "mean_difference": 8.5, "mean_absolute_difference_as_percent_of_the_mean_size": 16.0, "mean_absolute_difference_in_changes_between_members_as_percent_of_their_mean_size": 122.0}}}, {"quantity": "the guest's mean stiffness against being moved alone, as a change in per cent from that of the atom that it replaces", "methods_and_checks": ["Each value is from VASP's force constants in that method, our T-matrix for one defect, and phono3py's Boltzmann equation, with our own sum over the three lowest branches. HSE06 and PBEsol take part of their force constants from r²SCAN, so the three aren't independent. Scattering by free carriers is left out, and for dopants that give them the measured added resistivity is typically four times r²SCAN's. For other impurities r²SCAN's is typically off by a factor of 1.6, either way. Both missed our pass mark of 1.5."], "members": [{"member": "a charge of +1", "note": "It's at 2a (0, 0, 0).", "r²SCAN": -16.0, "HSE06": -23.0, "PBEsol": -13.0}, {"member": "a charge of −1", "note": "It's rough in every method, for a reason that its own record gives. It's at 2a (0, 0, 0).", "r²SCAN": -37.0, "HSE06": -38.0, "PBEsol": -36.0}, {"member": "a charge of −2", "note": "It's at 2a (0, 0, 0).", "r²SCAN": -43.0, "HSE06": -44.0, "PBEsol": -42.0}], "agreement": {"margin": 2.0, "all methods": {"on_each_member's_sign": {"agree": 3, "disagree": 0}, "on_each_pair's_order": {"agree": 3, "disagree": 0}}, "HSE06 against r²SCAN": {"on_each_member's_sign": {"agree": 3, "disagree": 0}, "on_each_pair's_order": {"agree": 3, "disagree": 0}, "mean_difference": -3.0, "mean_absolute_difference_as_percent_of_the_mean_size": 9.4, "mean_absolute_difference_in_changes_between_members_as_percent_of_their_mean_size": 22.2}, "PBEsol against r²SCAN": {"on_each_member's_sign": {"agree": 3, "disagree": 0}, "on_each_pair's_order": {"agree": 3, "disagree": 0}, "mean_difference": 1.67, "mean_absolute_difference_as_percent_of_the_mean_size": 5.2, "mean_absolute_difference_in_changes_between_members_as_percent_of_their_mean_size": 7.4}}}]}